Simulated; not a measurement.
{"formula": "HfTiAuN", "space_group": "Cmcm", "property": "Bader charges", "method": {"name": "r²SCAN, with Bader's analysis of the density", "program": "our DFT code", "known_error": "In our tests on over 100 crystals, our DFT code's and VASP's mean charges of an element differed by 0.01 e in the median, and by about 0.3 e at most, in perchlorates, where our DFT code's match a calculation with all the electrons."}, "notes": ["A Bader charge is not an oxidation state: in a salt it's usually smaller, and in an alloy it also counts how the atoms share the space.", "Our own script averages the atoms' charges, and gives any maximum of the density on a bond between two like atoms of a non-metal or metalloid to those atoms.", "Electrons between the atoms, as in an electride, count as an atom's unless the density has a maximum there.", "The values leave out spin–orbit coupling."], "values": {"mean_charges_e": {"Hf": 1.81, "Ti": 1.47, "Au": -1.31, "N": -1.98}, "mean_basin_volumes_Å3": {"Hf": 13.0, "Ti": 9.9, "Au": 22.7, "N": 11.8}}, "structure": {"cell": {"a": 3.122, "b": 17.064, "c": 4.313}, "sites": [["Hf", "4c", 0, 0.1122, 0.25], ["Ti", "4c", 0, 0.2837, 0.25], ["Au", "4c", 0, 0.4503, 0.25], ["N", "4c", 0, 0.7024, 0.25]], "relaxed_in": "r²SCAN", "starting_structure": "a calculated one from the Open Quantum Materials Database"}, "ground_state": {"method": "r²SCAN", "program": "our DFT code", "energy_above_hull_meV_per_atom": 0, "magnetic_order": "none"}, "run_times": {"this_property": ["Our DFT code, r²SCAN single point with Bader charges (8 atoms, 960 k-points): 52 s on 4 vCPUs (AMD EPYC)."]}}